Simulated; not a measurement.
{"subject": "A step of wet etching: the Si–O bond of SiF–O at a corner of the prism Si₆O₉, on the edge between its two triangles, whose other corners bear H, attacked in water by H₃PO₄, with 3 further water molecules", "context": "The cluster is a free molecule that stands for one site of SiO₂, with no lattice to hold it. The etchant is met in hot phosphoric acid. Clusters and etchants are crossed systematically, so this needn't be a workable etch, and one step's rate isn't a film's etch rate.", "cluster_smiles": "F[Si:1]12O[SiH]3O[SiH]4O[SiH](O[SiH](O3)O1)O[SiH](O4)[O:2]2", "etchant_smiles": "[OH:3]P(O)(O)=O", "numbered_atoms": "1 is the centre, 2 leaves it, and 3 or an atom like it attacks. Protons on N, O, S and halogens are free to move, so the names are of the starting forms.", "total_charge": 0, "method": {"search": "A learned potential (OrbMol-v2), with a correction for the solvent that we fitted to DFT, searched at random for the complexes, intermediates and saddles, with protons passing directly or by way of the other molecules. It kept only paths on which the named etchant breaks the named bond, though a water may bind the centre too, and which leave the cluster's other bonds whole. So an attack by another of the molecules, on another bond or on a capping group may be faster. Most of that search ran on a quicker network that we taught to copy the potential, which then refined the lowest. All structures are closed shells, so no path by way of radicals, or of the solid's own electrons and holes, was searched.", "structures_and_vibrations": "B3LYP-D4 in PySCF, in a C-PCM continuum of water with SMD's radii (but at least 2 Å for metals), then converged the lowest candidates, followed each saddle downhill to both its ends by relaxations in short steps, and gave the vibrations, by differences of its forces. Its basis is def2-SVP on H to F, and def2-TZVP on heavier atoms without the main groups' f functions, with diffuse functions on N, chalcogens and halogens. Every structure, vibration and energy here is from DFT or beyond. ", "energies": "Final energies are single points by PySCF, in the def2-TZVPD basis with density fitting, in SMD's continuum of water at 25 °C, with SMD18's radii for Br and I and at least 2 Å for each metal. Elements past Kr have def2's scalar-relativistic core potentials, and there is no other relativity, no spin–orbit coupling and no counterpoise correction. The second continuum is C-PCM, with 1.2 times the van der Waals radii (1.32 Å for H, and at least 2.4 Å for metals) and no surface tensions. The values in a vacuum are on the same structures. There most ions with two or more negative charges don't bind their last electrons, which only the basis holds in.", "charges_and_bond_orders": "Charges, Wiberg's bond orders (both in intrinsic atomic orbitals) and frontier levels are ωB97M-V's in SMD. Atoms are numbered by their lines in that point's own structure, and angles are in degrees.", "free_energies": "A free energy adds to each method's energy the zero-point and thermal terms of a rigid rotor and harmonic oscillator, with Grimme's free-rotor entropy for soft modes, at 1 mol/L. Each state is the lowest arrangement that was found for it, with no symmetry number or entropy of conformers, so values are for one bond. Changes of conformer and of hydrogen bonds, the moves of protons away from an intermediate's centre or within the reactants' and products' complexes, and a metal's uptake of water are all taken to be fast.", "barriers_and_rates": "The barrier is the largest rise in free energy along the path, from the separate reactants, their complex, or any intermediate that is reached before that rise's top. B3LYP-D4, with estimated thermal terms, judges which minima off the path are so reached. But where such a minimum seemed deep enough to raise the barrier, and its way in lay within about 30 kJ/mol of that top, ωB97M-V at 25 °C settles it for all methods. Every method's barrier is along the path that is lowest by ωB97M-V, which needn't be its own lowest. Rates are Eyring's, with no tunnelling or recrossing. The continuum is that of pure water at 25 °C at every temperature, which is a rough stand-in for a hot or concentrated bath, and its own entropy is counted in the energy. Bringing molecules together costs a gas's entropy here, so a barrier from the separate reactants probably grows too fast with temperature, by roughly 15 kJ/mol in 100 K, and these rates give no reliable activation energy."}, "known_errors": "These calculations missed their check against measurements, in every method. On 31 measured rates of molecules in water, ωB97M-V's barriers are 13 kJ/mol (17%) off on average, which is over a hundredfold in rate. It orders 49 of 53 clearly different pairs of molecules' rates rightly, but its differences are about as far off as the measured ones are large. Against 19 etch rates of Si, Ge and their compounds, each taken as one site's barrier, it's 27 kJ/mol (30%) off, and orders only 16 of 21 clear pairs rightly, so it doesn't predict selectivities. Its 22 activation energies are 30 kJ/mol (51%) too low on average. No molecule tested an oxidation, fluoride's attack on Si, or any bond of Si or Ge but Si–O, and nothing tested HfO₂, ZrO₂, a low-k film or any III–V compound but AlN. For Si–O bonds, ωB97M-V's barriers are 13 kJ/mol (19%) too high on average for four methylsiloxanes with H₃O⁺ and OH⁻, but 30 (30%) too low against six etch rates of silica. In our own tests, three new searches in place of the one, with an earlier and less thorough way of following them up, moved 102 barriers by 4 kJ/mol (6%) on average, 13 of them by over 10, and by at most 26. Converging and vibrating the structures again in a triple-zeta basis on every atom moved 21 smaller cases' barriers by 1.2 kJ/mol (1.4%) on average, and by at most 4. The forces leave out the grid's response. Adding it, on a finer grid, moved 34 structures' free energies by 0.3 kJ/mol on average (0.4% of a typical barrier), and by at most 3.", "separate_reactants": {"about": "The zero of every level is the cluster alone at 1 mol/L, and the etchant together with its waters at 1 mol/L, each in the continuum.", "cluster": {"centre": "Si2", "centre's_charge": 2.02, "centre's_neighbours": [{"atoms": "Si2–O3", "group": "O(Si), which leaves", "length_ang": 1.616, "bond_order": 0.73, "charge": -1.01, "hydrogen_bonds_accepted": 0}, {"atoms": "Si2–F1", "group": "F", "length_ang": 1.585, "bond_order": 0.67, "charge": -0.56, "hydrogen_bonds_accepted": 0, "angle_from_the_leaving_atom": 108}, {"atoms": "Si2–O15", "group": "O(Si)", "length_ang": 1.625, "bond_order": 0.73, "charge": -1.01, "hydrogen_bonds_accepted": 0, "angle_from_the_leaving_atom": 111}, {"atoms": "Si2–O16", "group": "O(Si)", "length_ang": 1.625, "bond_order": 0.73, "charge": -1.01, "hydrogen_bonds_accepted": 0, "angle_from_the_leaving_atom": 111}], "highest_filled_eV": -12.079, "lowest_empty_eV": 0.802}, "etchant_with_its_waters": {"molecules": "H₃PO₄ + 3 H₂O", "highest_filled_eV": -11.023, "imaginary_modes_counted_as_real_per_cm": ["14i"]}}, "mechanism": "associative: the centre takes a new group, and the bond breaks afterwards", "lowest_path_found": [{"point": "the reactants' complex", "molecules": "Si₆H₅O₉F + H₃PO₄ + 3 H₂O", "free_energy_at_25_C_kJ_per_mol": {"ωB97M-V": 29.8, "PBE0-D3(BJ)": 25.8, "r²SCAN-D4": 24.6, "LC-ωPBE-D3(BJ)": 27.9, "ωB97M-V in C-PCM": 28.2}, "energy_without_thermal_terms_by_ωB97M-V_kJ_per_mol": -34.0, "centre": "Si2", "centre's_charge": 2.01, "centre's_neighbours": [{"atoms": "Si2–O16", "group": "O(Si), which leaves", "length_ang": 1.618, "bond_order": 0.73, "charge": -1.0, "hydrogen_bonds_accepted": 0}, {"atoms": "Si2–F1", "group": "F", "length_ang": 1.584, "bond_order": 0.67, "charge": -0.56, "hydrogen_bonds_accepted": 0, "angle_from_the_leaving_atom": 108}, {"atoms": "Si2–O3", "group": "O(Si)", "length_ang": 1.626, "bond_order": 0.73, "charge": -1.01, "hydrogen_bonds_accepted": 0, "angle_from_the_leaving_atom": 110}, {"atoms": "Si2–O12", "group": "O(Si)", "length_ang": 1.618, "bond_order": 0.73, "charge": -1.01, "hydrogen_bonds_accepted": 0, "angle_from_the_leaving_atom": 111}]}, {"point": "saddle 1", "what": "Between the two ends of its descents, Si2–O19 forms.", "unstable_mode_per_cm": "107i", "that_mode_mostly_changes": ["Si2–O19"], "free_energy_at_25_C_kJ_per_mol": {"ωB97M-V": 47.1, "PBE0-D3(BJ)": 46.5, "r²SCAN-D4": 42.4, "LC-ωPBE-D3(BJ)": 47.2, "ωB97M-V in C-PCM": 47.0}, "energy_without_thermal_terms_by_ωB97M-V_kJ_per_mol": -23.9, "centre": "Si2", "centre's_charge": 1.96, "centre's_neighbours": [{"atoms": "Si2–O16", "group": "O(Si), which leaves", "length_ang": 1.633, "bond_order": 0.7, "charge": -1.0, "hydrogen_bonds_accepted": 0}, {"atoms": "Si2–F1", "group": "F", "length_ang": 1.597, "bond_order": 0.65, "charge": -0.56, "hydrogen_bonds_accepted": 0, "angle_from_the_leaving_atom": 115}, {"atoms": "Si2–O3", "group": "O(Si)", "length_ang": 1.671, "bond_order": 0.65, "charge": -1.02, "hydrogen_bonds_accepted": 0, "angle_from_the_leaving_atom": 101}, {"atoms": "Si2–O12", "group": "O(Si)", "length_ang": 1.634, "bond_order": 0.71, "charge": -1.0, "hydrogen_bonds_accepted": 0, "angle_from_the_leaving_atom": 117}, {"atoms": "Si2–O19", "group": "O(P)", "length_ang": 2.291, "bond_order": 0.21, "charge": -0.98, "hydrogen_bonds_accepted": 1, "angle_from_the_leaving_atom": 82}]}, {"point": "intermediate 1", "what": "an adduct", "molecules": "Si₆H₈PO₁₃F + 3 H₂O", "free_energy_at_25_C_kJ_per_mol": {"ωB97M-V": 37.5, "PBE0-D3(BJ)": 34.0, "r²SCAN-D4": 29.5, "LC-ωPBE-D3(BJ)": 33.3, "ωB97M-V in C-PCM": 37.7}, "energy_without_thermal_terms_by_ωB97M-V_kJ_per_mol": -31.1, "centre": "Si2", "centre's_charge": 1.92, "centre's_neighbours": [{"atoms": "Si2–O16", "group": "O(Si), which leaves", "length_ang": 1.665, "bond_order": 0.65, "charge": -1.01, "hydrogen_bonds_accepted": 0}, {"atoms": "Si2–F1", "group": "F", "length_ang": 1.631, "bond_order": 0.61, "charge": -0.59, "hydrogen_bonds_accepted": 0, "angle_from_the_leaving_atom": 119}, {"atoms": "Si2–O3", "group": "O(Si)", "length_ang": 1.724, "bond_order": 0.59, "charge": -1.02, "hydrogen_bonds_accepted": 0, "angle_from_the_leaving_atom": 94}, {"atoms": "Si2–O12", "group": "O(Si)", "length_ang": 1.674, "bond_order": 0.65, "charge": -1.0, "hydrogen_bonds_accepted": 1, "angle_from_the_leaving_atom": 118}, {"atoms": "Si2–O19", "group": "O(P)", "length_ang": 1.846, "bond_order": 0.45, "charge": -0.96, "hydrogen_bonds_accepted": 0, "angle_from_the_leaving_atom": 89}]}, {"point": "saddle 2", "what": "Between the two ends of its descents, Si2–O23 forms and H30 moves from O24 to O17.", "unstable_mode_per_cm": "124i", "that_mode_mostly_changes": ["Si2–O23"], "free_energy_at_25_C_kJ_per_mol": {"ωB97M-V": 49.6, "PBE0-D3(BJ)": 50.0, "r²SCAN-D4": 44.8, "LC-ωPBE-D3(BJ)": 44.5, "ωB97M-V in C-PCM": 48.4}, "energy_without_thermal_terms_by_ωB97M-V_kJ_per_mol": -10.7, "centre": "Si2", "centre's_charge": 1.91, "centre's_neighbours": [{"atoms": "Si2–O16", "group": "O(Si), which leaves", "length_ang": 1.674, "bond_order": 0.64, "charge": -1.0, "hydrogen_bonds_accepted": 1}, {"atoms": "Si2–F1", "group": "F", "length_ang": 1.64, "bond_order": 0.59, "charge": -0.59, "hydrogen_bonds_accepted": 0, "angle_from_the_leaving_atom": 111}, {"atoms": "Si2–O3", "group": "O(Si)", "length_ang": 1.694, "bond_order": 0.62, "charge": -1.01, "hydrogen_bonds_accepted": 1, "angle_from_the_leaving_atom": 108}, {"atoms": "Si2–O12", "group": "O(Si)", "length_ang": 1.71, "bond_order": 0.61, "charge": -1.02, "hydrogen_bonds_accepted": 0, "angle_from_the_leaving_atom": 98}, {"atoms": "Si2–O21", "group": "O(P)", "length_ang": 1.822, "bond_order": 0.47, "charge": -0.95, "hydrogen_bonds_accepted": 0, "angle_from_the_leaving_atom": 93}, {"atoms": "Si2–O23", "group": "OH₂", "length_ang": 3.223, "bond_order": 0, "charge": -0.74, "hydrogen_bonds_accepted": 1, "angle_from_the_leaving_atom": 172}], "other_changing_bonds": [{"atoms": "O17–H30", "length_ang": 1.07, "bond_order": 0.58}, {"atoms": "O24–H30", "length_ang": 1.416, "bond_order": 0.25}], "other_imaginary_modes_counted_as_real_per_cm": ["22i"]}, {"point": "intermediate 2", "what": "an adduct", "molecules": "Si₆H₁₀PO₁₄F + 2 H₂O", "free_energy_at_25_C_kJ_per_mol": {"ωB97M-V": 44.0, "PBE0-D3(BJ)": 50.1, "r²SCAN-D4": 41.9, "LC-ωPBE-D3(BJ)": 40.8, "ωB97M-V in C-PCM": 45.4}, "energy_without_thermal_terms_by_ωB97M-V_kJ_per_mol": -33.3, "centre": "Si2", "centre's_charge": 1.86, "centre's_neighbours": [{"atoms": "Si2–O16", "group": "O(Si), which leaves", "length_ang": 1.736, "bond_order": 0.57, "charge": -0.99, "hydrogen_bonds_accepted": 1}, {"atoms": "Si2–F1", "group": "F", "length_ang": 1.677, "bond_order": 0.53, "charge": -0.63, "hydrogen_bonds_accepted": 0, "angle_from_the_leaving_atom": 94}, {"atoms": "Si2–O3", "group": "O(Si)", "length_ang": 1.766, "bond_order": 0.52, "charge": -1.0, "hydrogen_bonds_accepted": 1, "angle_from_the_leaving_atom": 94}, {"atoms": "Si2–O12", "group": "O(Si)", "length_ang": 1.713, "bond_order": 0.59, "charge": -1.02, "hydrogen_bonds_accepted": 0, "angle_from_the_leaving_atom": 97}, {"atoms": "Si2–O21", "group": "O(P)", "length_ang": 1.834, "bond_order": 0.46, "charge": -0.95, "hydrogen_bonds_accepted": 0, "angle_from_the_leaving_atom": 91}, {"atoms": "Si2–O23", "group": "OH₂", "length_ang": 1.965, "bond_order": 0.36, "charge": -0.67, "hydrogen_bonds_accepted": 0, "angle_from_the_leaving_atom": 175}]}, {"point": "saddle 3", "what": "Between the two ends of its descents, H33 moves from O22 to O16.", "unstable_mode_per_cm": "352i", "that_mode_mostly_changes": ["O22–H33", "O16–H33"], "free_energy_at_25_C_kJ_per_mol": {"ωB97M-V": 63.3, "PBE0-D3(BJ)": 66.6, "r²SCAN-D4": 57.2, "LC-ωPBE-D3(BJ)": 56.4, "ωB97M-V in C-PCM": 68.6}, "energy_without_thermal_terms_by_ωB97M-V_kJ_per_mol": -9.2, "note": "By ωB97M-V, with the thermal terms, it lies under a neighbouring minimum, and so is no barrier from that side.", "centre": "Si2", "centre's_charge": 1.86, "centre's_neighbours": [{"atoms": "Si2–O16", "group": "OH(Si), which leaves", "length_ang": 1.882, "bond_order": 0.42, "charge": -0.88, "hydrogen_bonds_accepted": 0}, {"atoms": "Si2–F1", "group": "F", "length_ang": 1.702, "bond_order": 0.5, "charge": -0.6, "hydrogen_bonds_accepted": 1, "angle_from_the_leaving_atom": 173}, {"atoms": "Si2–O3", "group": "O(Si)", "length_ang": 1.7, "bond_order": 0.6, "charge": -1.02, "hydrogen_bonds_accepted": 0, "angle_from_the_leaving_atom": 90}, {"atoms": "Si2–O12", "group": "O(Si)", "length_ang": 1.727, "bond_order": 0.57, "charge": -0.99, "hydrogen_bonds_accepted": 1, "angle_from_the_leaving_atom": 92}, {"atoms": "Si2–O21", "group": "O(P)", "length_ang": 1.744, "bond_order": 0.54, "charge": -0.97, "hydrogen_bonds_accepted": 0, "angle_from_the_leaving_atom": 87}, {"atoms": "Si2–O23", "group": "OH₂", "length_ang": 1.92, "bond_order": 0.38, "charge": -0.65, "hydrogen_bonds_accepted": 0, "angle_from_the_leaving_atom": 85}], "other_changing_bonds": [{"atoms": "O16–H33", "length_ang": 1.151, "bond_order": 0.47}, {"atoms": "O22–H33", "length_ang": 1.284, "bond_order": 0.35}]}, {"point": "intermediate 3", "what": "an adduct", "molecules": "Si₆H₁₀PO₁₄F + 2 H₂O", "free_energy_at_25_C_kJ_per_mol": {"ωB97M-V": 63.8, "PBE0-D3(BJ)": 67.7, "r²SCAN-D4": 60.2, "LC-ωPBE-D3(BJ)": 58.1, "ωB97M-V in C-PCM": 70.2}, "energy_without_thermal_terms_by_ωB97M-V_kJ_per_mol": -14.1, "centre": "Si2", "centre's_charge": 1.87, "centre's_neighbours": [{"atoms": "Si2–O16", "group": "OH(Si), which leaves", "length_ang": 1.884, "bond_order": 0.41, "charge": -0.84, "hydrogen_bonds_accepted": 0}, {"atoms": "Si2–F1", "group": "F", "length_ang": 1.673, "bond_order": 0.53, "charge": -0.63, "hydrogen_bonds_accepted": 0, "angle_from_the_leaving_atom": 90}, {"atoms": "Si2–O3", "group": "O(Si)", "length_ang": 1.746, "bond_order": 0.54, "charge": -1.01, "hydrogen_bonds_accepted": 1, "angle_from_the_leaving_atom": 92}, {"atoms": "Si2–O12", "group": "O(Si)", "length_ang": 1.708, "bond_order": 0.6, "charge": -1.02, "hydrogen_bonds_accepted": 0, "angle_from_the_leaving_atom": 92}, {"atoms": "Si2–O21", "group": "O(P)", "length_ang": 1.77, "bond_order": 0.52, "charge": -0.98, "hydrogen_bonds_accepted": 0, "angle_from_the_leaving_atom": 88}, {"atoms": "Si2–O23", "group": "OH₂", "length_ang": 1.887, "bond_order": 0.41, "charge": -0.67, "hydrogen_bonds_accepted": 0, "angle_from_the_leaving_atom": 177}]}, {"point": "saddle 4", "what": "Between the two ends of its descents, Si2–O16 breaks.", "unstable_mode_per_cm": "28i", "that_mode_mostly_changes": ["Si2–O16"], "free_energy_at_25_C_kJ_per_mol": {"ωB97M-V": 66.9, "PBE0-D3(BJ)": 65.7, "r²SCAN-D4": 60.0, "LC-ωPBE-D3(BJ)": 65.0, "ωB97M-V in C-PCM": 65.2}, "energy_without_thermal_terms_by_ωB97M-V_kJ_per_mol": -2.9, "centre": "Si2", "centre's_charge": 1.94, "centre's_neighbours": [{"atoms": "Si2–O16", "group": "OH(Si), which leaves", "length_ang": 3.247, "bond_order": 0, "charge": -0.91, "hydrogen_bonds_accepted": 0}, {"atoms": "Si2–F1", "group": "F", "length_ang": 1.623, "bond_order": 0.6, "charge": -0.59, "hydrogen_bonds_accepted": 0, "angle_from_the_leaving_atom": 169}, {"atoms": "Si2–O3", "group": "O(Si)", "length_ang": 1.663, "bond_order": 0.68, "charge": -1.01, "hydrogen_bonds_accepted": 0, "angle_from_the_leaving_atom": 72}, {"atoms": "Si2–O12", "group": "O(Si)", "length_ang": 1.732, "bond_order": 0.59, "charge": -1.0, "hydrogen_bonds_accepted": 1, "angle_from_the_leaving_atom": 94}, {"atoms": "Si2–O21", "group": "O(P)", "length_ang": 1.689, "bond_order": 0.61, "charge": -0.96, "hydrogen_bonds_accepted": 0, "angle_from_the_leaving_atom": 68}, {"atoms": "Si2–O23", "group": "OH₂", "length_ang": 1.844, "bond_order": 0.45, "charge": -0.7, "hydrogen_bonds_accepted": 0, "angle_from_the_leaving_atom": 78}]}, {"point": "the products' complex", "molecules": "Si₆H₈PO₁₃F + 3 H₂O", "free_energy_at_25_C_kJ_per_mol": {"ωB97M-V": 28.4, "PBE0-D3(BJ)": 17.6, "r²SCAN-D4": 16.1, "LC-ωPBE-D3(BJ)": 26.3, "ωB97M-V in C-PCM": 29.1}, "energy_without_thermal_terms_by_ωB97M-V_kJ_per_mol": -33.0, "centre": "Si2", "centre's_charge": 2.03, "centre's_neighbours": [{"atoms": "Si2–O16", "group": "OH(Si), which leaves", "length_ang": 4.58, "bond_order": 0, "charge": -0.88, "hydrogen_bonds_accepted": 1}, {"atoms": "Si2–F1", "group": "F", "length_ang": 1.592, "bond_order": 0.66, "charge": -0.56, "hydrogen_bonds_accepted": 0}, {"atoms": "Si2–O3", "group": "O(Si)", "length_ang": 1.617, "bond_order": 0.75, "charge": -1.01, "hydrogen_bonds_accepted": 0}, {"atoms": "Si2–O12", "group": "O(Si)", "length_ang": 1.617, "bond_order": 0.74, "charge": -1.01, "hydrogen_bonds_accepted": 0}, {"atoms": "Si2–O19", "group": "O(P)", "length_ang": 1.614, "bond_order": 0.72, "charge": -0.97, "hydrogen_bonds_accepted": 0}]}], "barrier": {"at_25_C_kJ_per_mol": {"ωB97M-V": 66.9, "PBE0-D3(BJ)": 67.7, "r²SCAN-D4": 60.2, "LC-ωPBE-D3(BJ)": 65.0, "ωB97M-V in C-PCM": 70.2}, "range_over_the_methods_kJ_per_mol": 10.0, "that_range_as_percent_of_ωB97M-V's_barrier": 15, "by_ωB97M-V_it_runs": "from the separate reactants to saddle 4", "its_parts_by_ωB97M-V_kJ_per_mol": {"energy_in_a_vacuum": -87.0, "the_continuum": 84.1, "zero_point_energy": 7.0, "thermal_enthalpy": -2.6, "minus_T_times_entropy": 65.4}, "the_same_rise_by_the_structures'_B3LYP-D4_kJ_per_mol": 57.3}, "rates": [{"celsius": 25, "barrier_by_ωB97M-V_kJ_per_mol": 66.9, "log10_of_the_rate_per_second_with_1_mol_per_L_of_etchant": {"ωB97M-V": 1.1, "PBE0-D3(BJ)": 0.9, "r²SCAN-D4": 2.3, "LC-ωPBE-D3(BJ)": 1.4, "ωB97M-V in C-PCM": 0.5}, "log10_of_the_dilute_rate_constant_from_the_separate_reactants_by_ωB97M-V_L_per_mol_s": 1.1}, {"celsius": 80, "barrier_by_ωB97M-V_kJ_per_mol": 79.3, "log10_of_the_rate_per_second_with_1_mol_per_L_of_etchant": {"ωB97M-V": 1.1, "PBE0-D3(BJ)": 1.0, "r²SCAN-D4": 2.1, "LC-ωPBE-D3(BJ)": 1.4, "ωB97M-V in C-PCM": 0.6}}, {"celsius": 160, "barrier_by_ωB97M-V_kJ_per_mol": 97.2, "log10_of_the_rate_per_second_with_1_mol_per_L_of_etchant": {"ωB97M-V": 1.2, "PBE0-D3(BJ)": 1.0, "r²SCAN-D4": 2.0, "LC-ωPBE-D3(BJ)": 1.5, "ωB97M-V in C-PCM": 0.8}}], "another_path": {"mechanism": "associative: the centre takes a new group, and the bond breaks afterwards", "points": ["the reactants' complex", "saddle 1", "intermediate 1", {"point": "saddle 5", "what": "Between the two ends of its descents, Si2–O16 breaks and H38 moves from O24 to O16.", "unstable_mode_per_cm": "314i", "that_mode_mostly_changes": ["O24–H38", "O16–H38"], "free_energy_at_25_C_kJ_per_mol": {"ωB97M-V": 79.5, "PBE0-D3(BJ)": 77.3, "r²SCAN-D4": 70.3, "LC-ωPBE-D3(BJ)": 76.7, "ωB97M-V in C-PCM": 84.2}, "energy_without_thermal_terms_by_ωB97M-V_kJ_per_mol": 12.4, "centre": "Si2", "centre's_charge": 1.92, "centre's_neighbours": [{"atoms": "Si2–O16", "group": "OH(Si), which leaves", "length_ang": 1.934, "bond_order": 0.39, "charge": -0.88, "hydrogen_bonds_accepted": 0}, {"atoms": "Si2–F1", "group": "F", "length_ang": 1.706, "bond_order": 0.5, "charge": -0.59, "hydrogen_bonds_accepted": 1, "angle_from_the_leaving_atom": 176}, {"atoms": "Si2–O3", "group": "O(Si)", "length_ang": 1.645, "bond_order": 0.7, "charge": -1.01, "hydrogen_bonds_accepted": 0, "angle_from_the_leaving_atom": 90}, {"atoms": "Si2–O12", "group": "O(Si)", "length_ang": 1.663, "bond_order": 0.66, "charge": -1.01, "hydrogen_bonds_accepted": 1, "angle_from_the_leaving_atom": 89}, {"atoms": "Si2–O21", "group": "O(P)", "length_ang": 1.651, "bond_order": 0.69, "charge": -0.96, "hydrogen_bonds_accepted": 0, "angle_from_the_leaving_atom": 84}], "other_changing_bonds": [{"atoms": "O16–H38", "length_ang": 1.14, "bond_order": 0.48}, {"atoms": "O24–H38", "length_ang": 1.305, "bond_order": 0.34}]}, "the products' complex"], "barrier_at_25_C_kJ_per_mol": {"ωB97M-V": 79.5, "PBE0-D3(BJ)": 77.3, "r²SCAN-D4": 70.3, "LC-ωPBE-D3(BJ)": 76.7, "ωB97M-V in C-PCM": 84.2}}, "net_reaction": {"about": "That bond's reaction with the neutral reagent, between separate molecules in the continuum with no explicit water, each at 1 mol/L but for water, which is pure. Against eight measured equilibria, ωB97M-V's net reactions are 28 kJ/mol (109%) too favourable for the four in which HF replaces a borate's OH, and 6 (47%) off on average for the rest.", "smiles": "F[Si]12O[SiH]3O[SiH]4O[SiH](O3)O[SiH](O[SiH](O4)O1)O2 + O=P(O)(O)O >> O=P(O)(O)O[Si]1(F)O[SiH]2O[SiH]3O[SiH](O)O[SiH](O3)O[SiH](O2)O1", "free_energy_at_25_C_kJ_per_mol": {"ωB97M-V": 25.9, "PBE0-D3(BJ)": 18.9, "r²SCAN-D4": 20.0, "LC-ωPBE-D3(BJ)": 24.2, "ωB97M-V in C-PCM": 28.8}, "energy_without_thermal_terms_by_ωB97M-V_kJ_per_mol": -27.4}, "other_saddles_or_held_points": {"about": "These are the structures' own B3LYP-D4 energies, with no thermal terms, above the reactants' complex. None is on the paths above.", "list": [{"between": ["intermediate 1", "an adduct"], "is_a_saddle": true, "energy_kJ_per_mol": 41.9, "changing_bonds_ang": ["Si–O 1.93", "O–H 1.13", "O–H 1.31"]}]}, "starts_in_the_search": 10967, "doubts": ["Some of these results are doubtful; see the notes after them."], "series": ["SiF with three bridges to a siloxane cage, in which what changes is the cage", "SiF–O at a corner of the prism Si₆O₉, on the edge between its two triangles, whose other corners bear H with each etchant"], "structures_ang": {"the separate cluster": ["F -3.534 -0.236 1.467", "Si -2.074 -0.134 0.859", "O -1.112 -1.133 1.688", "Si 0.473 -1.565 1.645", "O 0.804 -2.134 0.140", "Si 1.391 -1.396 -1.209", "O 2.193 -0.066 -0.668", "Si 2.043 0.819 0.710", "O 1.376 -0.203 1.815", "O 0.990 2.040 0.434", "Si -0.552 2.251 -0.058", "O -0.742 1.543 -1.529", "Si -1.203 0.032 -1.981", "O 0.125 -0.905 -2.122", "O -2.101 -0.536 -0.715", "O -1.536 1.396 0.958", "H 0.743 -2.547 2.686", "H 2.254 -2.279 -1.983", "H 3.322 1.352 1.161", "H -0.896 3.666 -0.075", "H -1.964 0.034 -3.223"], "the reactants' complex": ["F -2.562 1.917 0.771", "Si -1.207 1.940 -0.050", "O -0.578 3.440 -0.036", "Si 1.002 3.925 -0.012", "O 1.491 4.101 -1.561", "Si 1.581 3.253 -2.954", "O 2.505 1.916 -2.700", "Si 2.127 0.411 -2.173", "O 2.216 0.370 -0.548", "Si 1.525 1.067 0.758", "O 1.832 2.686 0.674", "O -0.113 0.963 0.633", "O 0.533 0.177 -2.585", "Si -0.671 1.262 -2.939", "O 0.085 2.665 -3.312", "O -1.536 1.481 -1.566", "O -0.428 -2.293 -1.680", "P -0.629 -2.406 -0.120", "O -1.879 -1.506 0.186", "O -1.059 -3.910 -0.010", "O 0.564 -2.058 0.697", "O 0.019 -2.375 3.327", "O -2.169 -0.875 2.678", "O -1.127 -4.720 2.453", "H 1.170 5.174 0.719", "H 2.109 4.089 -4.024", "H 2.981 -0.610 -2.763", "H 2.029 0.484 1.992", "H -1.536 0.783 -4.007", "H -0.100 -1.423 -2.004", "H -2.034 -4.798 2.788", "H -1.113 -4.259 0.949", "H 0.400 -2.212 2.427", "H 0.735 -2.244 3.966", "H -2.051 0.072 2.848", "H -1.388 -1.317 3.091", "H -1.991 -1.220 1.160", "H -0.734 -3.949 2.930"], "saddle 1": ["F -1.438 2.340 -1.616", "Si -1.237 0.868 -1.030", "O -2.629 0.177 -1.645", "Si -3.726 -0.903 -1.120", "O -3.347 -2.385 -1.712", "Si -2.031 -3.351 -1.748", "O -1.566 -3.662 -0.199", "Si -0.521 -2.890 0.802", "O -1.332 -1.787 1.689", "Si -2.294 -0.484 1.448", "O -3.569 -0.943 0.521", "O -1.453 0.619 0.570", "O 0.527 -2.078 -0.187", "Si 0.397 -1.581 -1.762", "O -0.776 -2.524 -2.417", "O -0.083 -0.026 -1.764", "O 2.607 3.505 -0.287", "P 1.923 2.212 -0.823", "O 0.593 1.956 -0.184", "O 2.896 1.001 -0.700", "O 1.856 2.544 -2.366", "O 2.652 3.575 2.276", "O 1.004 1.387 2.490", "O 2.513 -0.555 1.268", "H -5.091 -0.567 -1.514", "H -2.324 -4.577 -2.480", "H 0.185 -3.817 1.678", "H -2.716 0.064 2.731", "H 1.660 -1.717 -2.474", "H 2.659 3.568 0.741", "H 0.285 1.309 3.135", "H 2.761 0.373 0.116", "H 3.532 3.373 2.632", "H 2.086 2.798 2.510", "H 0.584 1.562 1.617", "H 1.958 0.004 1.863", "H 1.559 1.809 -2.930", "H 1.894 -1.195 0.871"], "intermediate 1": ["F -1.356 2.354 -1.676", "Si -0.925 0.954 -0.959", "O -2.369 0.209 -1.534", "Si -3.576 -0.732 -1.042", "O -3.366 -2.256 -1.629", "Si -2.110 -3.293 -1.718", "O -1.616 -3.655 -0.188", "Si -0.513 -2.937 0.791", "O -1.249 -1.803 1.703", "Si -2.134 -0.437 1.499", "O -3.460 -0.800 0.607", "O -1.227 0.638 0.657", "O 0.553 -2.174 -0.216", "Si 0.417 -1.666 -1.792", "O -0.827 -2.538 -2.417", "O 0.085 -0.084 -1.781", "O 2.458 3.515 -0.312", "P 1.937 2.197 -0.924", "O 0.560 1.882 -0.374", "O 2.923 1.030 -0.716", "O 1.937 2.532 -2.461", "O 2.219 3.628 2.190", "O 0.931 1.252 2.513", "O 2.482 -0.537 1.156", "H -4.904 -0.271 -1.442", "H -2.496 -4.493 -2.451", "H 0.164 -3.904 1.648", "H -2.495 0.100 2.807", "H 1.650 -1.919 -2.530", "H 2.385 3.590 0.732", "H 0.524 1.073 3.375", "H 2.747 0.356 0.093", "H 3.080 3.591 2.636", "H 1.765 2.772 2.409", "H 0.203 1.246 1.858", "H 1.930 0.008 1.772", "H 1.805 1.771 -3.055", "H 1.869 -1.195 0.772"], "saddle 2": ["F -0.431 0.863 -2.628", "Si -0.053 0.449 -1.087", "O -0.816 -0.013 0.354", "Si -1.322 0.661 1.754", "O -0.201 0.269 2.890", "Si 1.426 0.384 3.011", "O 1.855 1.972 3.005", "Si 2.258 2.974 1.761", "O 0.900 3.699 1.215", "Si -0.462 3.150 0.470", "O -1.348 2.289 1.568", "O -0.042 2.110 -0.682", "O 2.862 1.998 0.583", "Si 2.670 0.397 0.260", "O 2.104 -0.262 1.660", "O 1.587 0.152 -0.932", "O -1.760 -3.338 -1.337", "P -0.393 -2.657 -1.168", "O 0.623 -3.544 -1.919", "O 0.040 -2.651 0.348", "O -0.397 -1.235 -1.694", "O 2.597 -2.080 -2.585", "O -3.249 0.602 -1.472", "O -3.700 -1.941 -0.656", "H -2.626 0.154 2.171", "H 1.880 -0.288 4.223", "H 3.229 3.978 2.181", "H -1.222 4.305 -0.004", "H 3.941 -0.207 -0.131", "H -2.602 -2.751 -1.034", "H 1.481 -3.029 -2.192", "H -0.216 -1.803 0.773", "H 3.450 -2.332 -2.194", "H 2.357 -1.232 -2.158", "H -3.125 0.664 -2.432", "H -3.988 1.201 -1.282", "H -3.548 -1.002 -0.951", "H -3.759 -1.905 0.312"], "intermediate 2": ["F 0.599 1.013 -2.605", "Si 0.029 0.549 -1.098", "O -0.840 -0.044 0.321", "Si -1.640 0.593 1.585", "O -0.826 0.146 2.945", "Si 0.757 0.165 3.358", "O 1.248 1.731 3.495", "Si 1.908 2.743 2.374", "O 0.707 3.561 1.629", "Si -0.501 3.120 0.597", "O -1.600 2.228 1.451", "O 0.103 2.169 -0.546", "O 2.662 1.775 1.285", "Si 2.434 0.198 0.852", "O 1.641 -0.478 2.135", "O 1.588 0.058 -0.513", "O -1.673 -3.167 -1.967", "P -0.365 -2.536 -1.412", "O 0.767 -3.442 -1.941", "O -0.363 -2.586 0.153", "O -0.221 -1.100 -1.862", "O 2.832 -1.973 -2.077", "O -1.764 0.929 -1.804", "O -3.438 -1.232 -1.804", "H -3.019 0.120 1.697", "H 0.947 -0.560 4.610", "H 2.835 3.683 2.998", "H -1.133 4.341 0.096", "H 3.731 -0.458 0.679", "H -2.452 -2.522 -1.917", "H 1.678 -2.938 -1.995", "H -0.555 -1.656 0.488", "H 3.606 -2.280 -1.577", "H 2.505 -1.178 -1.595", "H -2.384 0.152 -1.836", "H -1.754 1.319 -2.695", "H -3.958 -1.241 -0.982", "H -4.093 -1.201 -2.522"], "saddle 3": ["F 1.912 1.715 -0.050", "Si 0.456 0.901 -0.388", "O 1.168 -0.033 -1.617", "Si 2.293 -1.189 -1.697", "O 1.631 -2.483 -2.471", "Si 0.181 -3.222 -2.345", "O 0.093 -3.985 -0.889", "Si -0.446 -3.460 0.575", "O 0.804 -2.812 1.403", "Si 1.701 -1.449 1.191", "O 2.639 -1.631 -0.145", "O 0.658 -0.233 0.898", "O -1.530 -2.267 0.240", "Si -1.795 -1.338 -1.084", "O -0.997 -2.072 -2.311", "O -1.231 0.200 -0.835", "O -0.421 3.053 2.893", "P -1.219 2.128 1.909", "O -2.604 2.634 1.714", "O -1.231 0.662 2.511", "O -0.399 2.055 0.600", "O -3.058 1.807 -0.817", "O 0.108 2.179 -1.778", "O 2.130 2.627 2.564", "H 3.515 -0.805 -2.401", "H -0.008 -4.157 -3.448", "H -1.049 -4.543 1.342", "H 2.525 -1.240 2.379", "H -3.221 -1.219 -1.373", "H 0.585 2.902 2.849", "H -3.033 2.214 0.095", "H -0.530 0.105 2.076", "H -2.071 0.987 -0.862", "H -2.916 2.532 -1.448", "H 0.014 3.109 -1.508", "H 0.722 2.140 -2.533", "H 2.469 1.904 3.115", "H 2.156 2.283 1.646"], "intermediate 3": ["F 0.663 0.873 -2.614", "Si -0.025 0.438 -1.152", "O -0.825 -0.100 0.303", "Si -1.653 0.581 1.528", "O -0.878 0.164 2.919", "Si 0.692 0.168 3.365", "O 1.222 1.722 3.460", "Si 1.910 2.704 2.332", "O 0.740 3.519 1.542", "Si -0.442 3.049 0.492", "O -1.582 2.211 1.344", "O 0.204 2.026 -0.567", "O 2.656 1.688 1.269", "Si 2.467 0.100 0.935", "O 1.581 -0.522 2.161", "O 1.664 -0.101 -0.512", "O -1.749 -3.156 -1.980", "P -0.354 -2.662 -1.432", "O 0.730 -3.543 -1.940", "O -0.417 -2.697 0.152", "O -0.211 -1.184 -1.835", "O 2.764 -1.697 -2.066", "O -1.723 0.883 -1.842", "O -3.463 -1.099 -1.672", "H -3.040 0.129 1.614", "H 0.859 -0.534 4.632", "H 2.855 3.633 2.941", "H -1.034 4.250 -0.096", "H 3.746 -0.587 0.785", "H -2.472 -2.476 -1.868", "H 2.159 -2.484 -2.080", "H -0.608 -1.778 0.484", "H 3.617 -2.018 -1.732", "H 2.168 -0.773 -1.197", "H -2.415 0.151 -1.821", "H -1.724 1.268 -2.735", "H -3.892 -1.088 -0.800", "H -4.189 -1.060 -2.317"], "saddle 4": ["F 2.709 1.859 0.510", "Si 1.369 1.054 0.073", "O 1.719 -0.034 -1.134", "Si 2.603 -1.387 -1.351", "O 1.705 -2.507 -2.126", "Si 0.360 -3.411 -1.918", "O 0.351 -3.999 -0.380", "Si -0.230 -3.335 1.010", "O 1.014 -2.678 1.838", "Si 2.183 -1.563 1.559", "O 2.963 -1.928 0.161", "O 1.439 -0.126 1.339", "O -1.265 -2.154 0.538", "Si -1.807 -1.592 -0.918", "O -0.958 -2.448 -2.044", "O -1.447 -0.032 -1.122", "O -0.074 2.959 3.028", "P -0.791 1.889 2.107", "O -2.193 2.309 1.912", "O -0.666 0.483 2.800", "O 0.034 1.801 0.789", "O -2.982 2.076 -0.635", "O 1.041 2.251 -1.290", "O -1.015 3.668 -1.604", "H 3.819 -1.138 -2.121", "H 0.335 -4.489 -2.901", "H -0.883 -4.339 1.844", "H 3.110 -1.560 2.688", "H -3.243 -1.861 -1.041", "H 0.851 2.768 3.267", "H -2.861 2.190 0.342", "H 0.134 0.015 2.439", "H -3.933 2.114 -0.815", "H -2.093 0.704 -0.941", "H 0.181 2.838 -1.371", "H 1.314 1.960 -2.176", "H -1.808 3.165 -1.286", "H -0.986 4.477 -1.070"], "the products' complex": ["F -1.731 -1.497 3.162", "Si -1.008 -1.158 1.785", "O -0.635 -2.536 1.026", "Si 0.813 -3.255 0.685", "O 1.048 -3.247 -0.923", "Si 1.799 -2.432 -2.122", "O 2.949 -1.461 -1.457", "Si 2.902 0.115 -0.996", "O 2.478 0.190 0.585", "Si 1.938 -0.715 1.829", "O 1.941 -2.300 1.404", "O 0.354 -0.343 2.093", "O 1.737 0.819 -1.907", "Si 0.602 0.213 -2.933", "O 0.732 -1.427 -2.855", "O -0.836 0.729 -2.386", "O -2.722 1.924 1.929", "P -2.550 1.182 0.586", "O -2.054 -0.299 0.905", "O -3.789 1.104 -0.219", "O -1.332 1.865 -0.133", "O 0.948 2.910 1.192", "O -3.276 -0.038 -2.701", "O -0.705 2.515 3.302", "H 0.848 -4.618 1.200", "H 2.381 -3.380 -3.066", "H 4.193 0.768 -1.184", "H 2.737 -0.469 3.023", "H 0.857 0.659 -4.304", "H 0.010 2.694 2.635", "H -1.088 1.451 -1.029", "H -3.591 0.308 -1.832", "H 1.685 2.289 1.082", "H 0.239 2.554 0.618", "H -3.408 -0.998 -2.659", "H -1.752 0.353 -2.619", "H -0.835 3.349 3.781", "H -1.878 2.183 2.504"], "saddle 5": ["F -0.713 -2.105 0.839", "Si 0.179 -0.833 0.134", "O 1.340 -0.884 1.298", "Si 1.128 -0.566 2.895", "O 2.224 0.578 3.307", "Si 2.637 2.000 2.611", "O 1.370 3.041 2.732", "Si 0.140 3.397 1.698", "O -1.136 2.429 2.031", "Si -1.413 0.817 1.979", "O -0.382 0.077 3.025", "O -1.004 0.284 0.478", "O 0.702 3.012 0.202", "Si 1.871 1.973 -0.298", "O 2.839 1.733 0.998", "O 1.171 0.550 -0.783", "O -2.007 -1.822 -2.314", "P -0.508 -2.260 -2.516", "O -0.498 -3.803 -2.359", "O 0.098 -1.815 -3.794", "O 0.285 -1.635 -1.305", "O -1.127 -4.650 -0.037", "O -2.147 0.832 -2.150", "O 0.452 0.819 -3.101", "H 1.285 -1.732 3.757", "H 3.840 2.536 3.235", "H -0.256 4.797 1.793", "H -2.805 0.549 2.322", "H 2.606 2.518 -1.436", "H -2.165 -0.828 -2.332", "H -0.784 -4.184 -1.444", "H 0.456 -0.064 -3.550", "H -1.039 -3.803 0.450", "H -2.063 -4.895 0.039", "H -1.978 0.967 -1.197", "H -2.956 1.325 -2.357", "H -0.506 1.019 -2.971", "H 0.867 0.625 -1.880"]}, "notes_on_the_results": {"doubts": ["For saddle 4: the surface is so flat that the vibrations don't confirm it as a saddle."]}, "run_times": ["search by a learned potential (OrbMol-v2) plus a model of solvation (38 atoms): 1,241 s on 32 vCPUs (AMD EPYC).", "convergence of saddles, with the descents to their ends, by B3LYP-D4 in C-PCM water, in PySCF, 7 runs (38 atoms): 2,589 to 6,645 s each on 32 vCPUs (AMD EPYC, Intel Xeon).", "relaxation of the lowest candidates by B3LYP-D4 in C-PCM water, in PySCF, 6 runs (38 atoms): 971 to 2,857 s each on 32 vCPUs (AMD EPYC, Intel Xeon).", "vibrations by B3LYP-D4 in C-PCM water, in PySCF, 39 runs (21 to 38 atoms): 636 to 3,236 s each on 32 vCPUs (AMD EPYC, Intel Xeon).", "def2-TZVPD single points in PySCF, in four functionals in SMD water, and in ωB97M-V also in C-PCM and a vacuum, 14 runs (29 to 38 atoms): 965 to 2,311 s each on 16 vCPUs (AMD EPYC, Intel Xeon).", "search by a learned potential (OrbMol-v2) plus a model of solvation, 3 runs (17 to 29 atoms): 199 to 428 s each on 16 vCPUs (AMD EPYC, Intel Xeon).", "relaxation of the lowest candidates by B3LYP-D4 in C-PCM water, in PySCF, 2 runs (21 to 29 atoms): 70 to 1,321 s each on 16 vCPUs (AMD EPYC).", "relaxation of the lowest candidates by B3LYP-D4 in C-PCM water, in PySCF, 2 runs (8 to 17 atoms): 66 to 276 s each on 4 vCPUs (AMD EPYC).", "vibrations by B3LYP-D4 in C-PCM water, in PySCF (17 atoms): 212 s on 16 vCPUs (AMD EPYC).", "search by a learned potential (OrbMol-v2) plus a model of solvation (8 atoms): 161 s on 4 vCPUs (AMD EPYC).", "vibrations by B3LYP-D4 in C-PCM water, in PySCF (8 atoms): 79 s on 4 vCPUs (AMD EPYC).", "def2-TZVPD single points in PySCF, in four functionals in SMD water, and in ωB97M-V also in C-PCM and a vacuum (21 atoms): 558 s on 8 vCPUs (AMD EPYC).", "def2-TZVPD single points in PySCF, in four functionals in SMD water, and in ωB97M-V also in C-PCM and a vacuum, 2 runs (8 to 17 atoms): 177 to 200 s each on 4 vCPUs (AMD EPYC)."]}